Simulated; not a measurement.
{"formula": "RhZn", "space_group": "Pm-3m", "property": "optical response and colour of a metal", "method": {"name": "r²SCAN", "program": "dft", "known_error": "In our tests on 21 metals, its reflectance near 633 nm missed the measured one by 4 percentage points in the median, but by 19 to 28 in copper, TiN and AuAl₂, and in an earlier test by 38 in VN."}, "notes": ["The spectrum is that of independent particles, without local fields or spin–orbit coupling. The free electrons' damping isn't calculated, but taken as 0.1 eV. The transitions between bands are smeared by 0.1 eV, and their lifetimes, which would smooth peaks and dips, are left out.", "A reflectance is a flat surface's at normal incidence, and the colour is that of its mirror reflection in daylight. They and ε are means over polarisations. The film is free-standing and has that mean ε, and the sunlight is AM1.5G. The sphere is far smaller than the wavelength, and a value for a range is a mean over photon energy. The dip is the lowest clear local minimum from 390 to 750 nm, and its place is only rough.", "The lowest plasmon is taken as the first energy at which ε₁ rises through zero with an ε₂ under 2, or under 5 if that zero is sharp. The strongest peak of energy loss can lie far higher. Over 8 eV ε₁ often grazes zero, so the plasmon can be many eV wide, and another zero could have counted. Its energy hasn't been tested against measurement."], "structure": {"cell": {"a": 2.985}, "sites": [["Rh", "1a", 0, 0, 0], ["Zn", "1b", 0.5, 0.5, 0.5]], "relaxed_in": "r²SCAN", "starting_structure": "a calculated one from the Materials Project"}, "values": {"unscreened_plasma_energy_of_free_electrons_eV": 7.29, "lowest_plasmon_eV": 19.36, "interband_onset_eV": null, "reflectance_percent": {"450 nm": 50, "550 nm": 45, "633 nm": 43, "650 nm": 45}, "permittivity_at_633_nm": {"ε1": -0.68, "ε2": 9.6}, "dip_in_reflectance": {"wavelength_nm": 610, "reflectance_percent": 42}, "interband_ε2": {"0.5 eV": 23, "0.75 eV": 15, "1 eV": 11, "1.25 eV": 8.3, "1.5 eV": 7.3, "2 eV": 9.4, "3 eV": 12, "5 eV": 4.3}, "plasmonic_quality_−ε1/ε2_at_633_nm": 0.07, "colour_CIELAB": {"L*": 73, "a*": -2, "b*": -5, "C*": 6}, "sunlight_absorbed_by_an_opaque_piece_percent": 35, "daylight_through_a_10_nm_film_percent": 33, "absorption_of_a_small_sphere_in_water_um2_per_um3": {"400 to 700 nm": 20, "700 to 1350 nm": 7.0}, "mean_interband_ε2_from_800_to_2500_nm": 12}, "ground_state": {"method": "r²SCAN", "program": "dft", "energy_above_hull_meV_per_atom": 0, "magnetic_order": "none"}, "notes_on_the_results": {"notes": ["The mean ε₁ first rises through zero at 2.00 eV, but with an ε₂ of 10 that is too damped to count as a plasmon. The lowest zero that is sharp, or has little loss, is the plasmon at 19.36 eV.", "Up to 8 eV, the mean ε₂ of the transitions between bands has local peaks of 15 at 2.4 eV and 9.2 at 5.7 eV. It is already over 1 at 0.3 eV, the lowest energy that is looked at, so no onset is given. A clear window, in which it stays under 1 just above the plasmon, is looked for only where the plasmon lies under 5 eV.", "Between 0.5 and 5 eV, a small sphere of it in water absorbs with its most prominent peak at 4.36 eV, where its cross-section for each volume is 73 μm² per μm³ and ε is −0.99 + 5.1i. The sphere's plasmon needs ε₁ near −3.5 and a small ε₂."]}, "run_times": {"this_property": ["r²SCAN single point with independent-particle optics (2 atoms, 2,000 k-points, 15 empty bands): 9 s on 4 vCPUs (AMD EPYC)."]}}